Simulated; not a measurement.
{"material": "amorphous Ti₀.₉Sm₀.₁O₁.₁₉N₀.₅₁ on monolayer MoS₂", "family": "amorphous insulators on monolayer channels", "design": {"channel": "MoS2", "host": "Ti", "guest": "Sm", "share": 0.1, "nitrogen": 0.3}, "what": "one periodic stack of amorphous Ti₀.₉Sm₀.₁O₁.₁₉N₀.₅₁ and monolayer MoS₂, with two interfaces", "formula": "Mo12Sm4Ti37H8N22O51S24", "method": "A stack is periodic, with one perfect trigonal prismatic sheet of 12 formula units between the two faces of a film of the insulator. The film was melted and quenched alone by the learned potential PET-MAD, with every mass set to 25 u, and four hydrogens on each face, which extra anions balance (two H₂O in an oxide). Restraints kept it within 21 Å, the anions apart, and each hydrogen on an anion near its face. That potential, with D3's dispersion, laid the sheet on the film and set the stack's height. Then r²SCAN+rVV10 relaxed its atoms for up to about eight steps at Γ, and r²SCAN at one other k-point lined up the sheet and the film's middle by the potentials at their atoms. The insulator's edges are medians over 6 cells of the glass alone, which PET-MAD quenched and r²SCAN relaxed. They are from PBE0 with 1/ε∞ of exact exchange, in one snapshot of PET-MAD's zero-point and 300 K vibrations. The sheet is cut from the 2H crystal, as r²SCAN+rVV10 relaxes that. Its edges are the free sheet's in HSE06, each moved as spin–orbit coupling moves r²SCAN's. The code is our DFT code, but for the crystal, the spin–orbit shifts and the glass's ε∞, which are VASP's.", "check_against_measurements": {"summary": "This method failed its check, against 20 barriers for holes by photoemission on MoS₂ and WS₂ of one or more layers. A change of insulator was 1.31 eV off (root mean square), where 0.5 was allowed and predicting no change gives 1.28. The values were 1.0 eV off, and the worst, one each of TiO₂ and ZnO, 2.5 eV. Three changes of channel on silica were 0.95 eV off, against 0.57. Six conduction edges by internal photoemission were from 0.4 eV too low to 1.4 eV too high. These figures are from before hydrogen was tethered to the anions in the melt. The channel's gap, which the barrier for electrons subtracts, is unchecked, as are the density, the permittivity and the bonds.", "properties": {}}, "known_limit": "Where our DFT code holds a lanthanide's 4f shell in the core, it uses pslibrary's PAW files with an added f projector. That projector was set by agreement with VASP, so a repeat in VASP isn't wholly independent.", "caveats": ["The barriers rest on the dipoles of the film's faces, which the potential and the assumed amount of hydrogen set, and the standard errors leave that out. The potential feels no long-range field, and nothing keeps a film unpolarised. So a stack's barriers are for the film's middle, between faces whose own can differ by 2 eV. An insulator that is grown on a sheet may meet it quite differently, and its screening of the sheet's gap isn't included.", "A stack has a gap if r²SCAN gives it over 0.3 eV at its one k-point. The others are averaged in, and the mean is unsound if they are the majority.", "The learned potential treated Sm as Y. DFT has Sm with its 4f shell in the core, so the edges leave out any 4f levels.", "By our own rule, a cell is partly crystallised if its cations' strongest Bragg peak is over half a perfect crystal's. Glassy ones have 0.15 to 0.4 of it, and some lie between.", "The hybrid's gaps of these glasses can miss those of real films by about 2 eV either way. Silica's is 9.9 eV against a measured 8.9 (Afanas'ev and Stesmans, 2000).", "The quick quench leaves defects in some films, such as molecules of water, or silicon with under four anions."], "against_photoemission": "This very pair wasn't compared. In the check's TiO₂ on monolayer MoS₂, the barrier for holes is within 0.1 eV of one group's measured value. In the check's TiO₂ on multilayer MoS₂, the barrier for holes is 2.49 eV above one group's measured value. Those two groups' measurements conflict by about 2.5 eV, once the calculated change with thickness is allowed for. Nitrogen moves the valence edge, and this design may miss by another amount.", "this_stack": {"electron_barrier_ev": 0.904, "hole_barrier_ev": 0.253, "r2scan_gap_at_one_k_point_ev": 1.807}, "mean_of_all_stacks": {"electron_barrier_ev": 0.571, "hole_barrier_ev": 0.584, "percent_with_a_gap": 93.75}, "partly_crystallised": false, "strongest_bragg_peak_of_the_cations": 0.267, "closest_pair_across_without_hydrogen": {"atoms": "S–O", "angstrom": 2.95}, "hydrogens_on_no_anion": 0, "oxygens_with_two_or_more_hydrogens": 1, "quench_ps": 14.1, "structure_from_learned_potential": {"lattice_angstrom": [[11.0, 0.0, 0.0], [-5.5, 9.526, 0.0], [0.0, 0.0, 24.823]], "sites_fractional": [["Mo", 0.1655, 0.6664, 0.0592], ["S", 0.8323, 0.3332, 0.9959], ["S", 0.8341, 0.3321, 0.1201], ["Mo", 0.3321, 1.0, 0.0595], ["S", 0.9993, 0.6677, 0.9969], ["S", 0.9987, 0.6654, 0.1224], ["Mo", 0.1657, 0.1665, 0.0587], ["S", 0.8317, 0.8329, 0.9991], ["S", 0.8315, 0.833, 0.1227], ["Mo", 0.3321, 0.5008, 0.0581], ["S", 0.9984, 0.165, 0.9963], ["S", 0.0007, 0.1687, 0.1217], ["Mo", 0.4984, 0.8328, 0.0594], ["S", 0.1656, 0.5011, 0.9958], ["S", 0.1657, 0.4996, 0.1211], ["Mo", 0.499, 0.3337, 0.0585], ["S", 0.1652, 0.9988, 0.9969], ["S", 0.1669, 0.0019, 0.1223], ["Mo", 0.6639, 0.6653, 0.0599], ["S", 0.3322, 0.3332, 0.9957], ["S", 0.3327, 0.3354, 0.1196], ["Mo", 0.8323, 0.0007, 0.06], ["S", 0.5, 0.668, 0.9965], ["S", 0.4973, 0.6659, 0.1219], ["Mo", 0.6651, 0.1658, 0.0586], ["S", 0.332, 0.8335, 0.9969], ["S", 0.3317, 0.833, 0.122], ["Mo", 0.832, 0.4998, 0.059], ["S", 0.4978, 0.1659, 0.9963], ["S", 0.4995, 0.1679, 0.1215], ["Mo", 0.9999, 0.8334, 0.0603], ["S", 0.6657, 0.5008, 0.9965], ["S", 0.6647, 0.4991, 0.1216], ["Mo", 0.0003, 0.3331, 0.0581], ["S", 0.6657, 0.9988, 0.9968], ["S", 0.6646, 0.0003, 0.1221], ["Sm", 0.41, 0.3633, 0.4427], ["O", 0.4737, 0.297, 0.5293], ["Ti", 0.401, 0.8567, 0.7062], ["Ti", 0.7121, 0.9104, 0.6455], ["O", 0.3658, 0.4254, 0.8011], ["N", 0.3303, 0.9319, 0.4398], ["Ti", 0.1917, 0.8244, 0.4944], ["N", 0.329, 0.9067, 0.5442], ["O", 0.3515, 0.7123, 0.6481], ["N", 0.4656, 0.765, 0.4928], ["Ti", 0.3963, 0.1018, 0.5631], ["N", 0.0886, 0.3223, 0.3196], ["Ti", 0.6518, 0.4286, 0.5523], ["Ti", 0.1316, 0.1756, 0.3439], ["O", 0.1367, 0.8364, 0.3517], ["Ti", 0.3058, 0.0132, 0.3805], ["O", 0.1802, 0.0853, 0.4025], ["O", 0.5794, 0.3403, 0.3094], ["Ti", 0.0644, 0.2862, 0.5208], ["O", 0.7945, 0.4044, 0.5234], ["O", 0.5681, 0.1201, 0.5202], ["N", 0.5982, 0.9646, 0.6798], ["O", 0.5165, 0.8903, 0.3981], ["Ti", 0.9899, 0.9733, 0.433], ["N", 0.3473, 0.2822, 0.2382], ["Ti", 0.7283, 0.6779, 0.4184], ["N", 0.6393, 0.7103, 0.6636], ["N", 0.892, 0.063, 0.6622], ["O", 0.7097, 0.3183, 0.7224], ["O", 0.0864, 0.2822, 0.7047], ["O", 0.1894, 0.6516, 0.475], ["Ti", 0.2576, 0.5026, 0.339], ["Ti", 0.9741, 0.2633, 0.644], ["N", 0.9106, 0.8602, 0.5953], ["Ti", 0.807, 0.9948, 0.5161], ["Ti", 0.61, 0.1435, 0.6831], ["O", 0.5489, 0.5998, 0.466], ["Ti", 0.7604, 0.487, 0.2828], ["Ti", 0.044, 0.8058, 0.7115], ["O", 0.997, 0.0992, 0.4943], ["O", 0.6996, 0.6622, 0.8093], ["O", 0.4526, 0.2043, 0.4031], ["O", 0.4827, 0.132, 0.6289], ["Sm", 0.1341, 0.6626, 0.6173], ["O", 0.4737, 0.7076, 0.86], ["O", 0.4134, 0.0137, 0.3236], ["Ti", 0.2972, 0.0592, 0.6736], ["O", 0.8358, 0.4318, 0.3404], ["O", 0.9681, 0.105, 0.387], ["O", 0.0869, 0.2337, 0.5954], ["O", 0.9271, 0.8775, 0.8806], ["N", 0.9132, 0.6458, 0.6708], ["N", 0.6228, 0.7121, 0.3683], ["N", 0.6841, 0.4489, 0.625], ["N", 0.9049, 0.8182, 0.385], ["Ti", 0.963, 0.8532, 0.3134], ["O", 0.1175, 0.4838, 0.5503], ["Ti", 0.4862, 0.9465, 0.4778], ["O", 0.719, 0.2486, 0.4268], ["O", 0.0089, 0.4564, 0.6561], ["O", 0.1343, 0.1707, 0.7817], ["O", 0.8102, 0.8406, 0.2814], ["O", 0.0042, 0.78, 0.7824], ["O", 0.6707, 0.8856, 0.5706], ["O", 0.7073, 0.0317, 0.4691], ["N", 0.6566, 0.4803, 0.4155], ["N", 0.4226, 0.5739, 0.5689], ["O", 0.8482, 0.9368, 0.7703], ["O", 0.7184, 0.624, 0.5504], ["N", 0.234, 0.0721, 0.6013], ["Ti", 0.2864, 0.5583, 0.5067], ["O", 0.9627, 0.34, 0.4669], ["O", 0.7148, 0.1239, 0.3265], ["Ti", 0.4863, 0.7107, 0.4186], ["Ti", 0.5514, 0.969, 0.3288], ["Ti", 0.6386, 0.3275, 0.3834], ["N", 0.0139, 0.6774, 0.5398], ["Ti", 0.7536, 0.2232, 0.4985], ["Sm", 0.5148, 0.6424, 0.7732], ["Ti", 0.2621, 0.3161, 0.7383], ["N", 0.8036, 0.8319, 0.4795], ["O", 0.7826, 0.2421, 0.6407], ["Ti", 0.9195, 0.7836, 0.5303], ["Ti", 0.8203, 0.4263, 0.6694], ["O", 0.3251, 0.3384, 0.353], ["Ti", 0.0493, 0.0397, 0.6199], ["O", 0.4069, 0.5546, 0.2903], ["O", 0.374, 0.4987, 0.7033], ["N", 0.0843, 0.9945, 0.6926], ["O", 0.785, 0.4079, 0.2242], ["O", 0.5506, 0.8431, 0.2801], ["Ti", 0.6206, 0.7265, 0.294], ["Ti", 0.4539, 0.4065, 0.2919], ["O", 0.0772, 0.9101, 0.4869], ["Ti", 0.0289, 0.6451, 0.3546], ["Ti", 0.9917, 0.0768, 0.7333], ["Ti", 0.4398, 0.6101, 0.6436], ["Ti", 0.7688, 0.6533, 0.632], ["Sm", 0.8906, 0.2585, 0.3754], ["N", 0.2387, 0.3738, 0.4921], ["O", 0.096, 0.0417, 0.2962], ["Ti", 0.5778, 0.7033, 0.531], ["O", 0.1497, 0.5918, 0.3337], ["O", 0.4124, 0.7676, 0.7621], ["O", 0.4411, 0.0476, 0.7241], ["O", 0.8519, 0.176, 0.5495], ["Ti", 0.9977, 0.5314, 0.4904], ["Ti", 0.868, 0.8085, 0.8139], ["O", 0.3406, 0.2305, 0.7053], ["O", 0.9666, 0.5951, 0.4265], ["O", 0.6371, 0.5642, 0.2678], ["N", 0.2159, 0.8428, 0.6835], ["N", 0.3172, 0.5521, 0.4088], ["O", 0.9263, 0.6682, 0.2929], ["H", 0.2734, 0.2889, 0.2163], ["H", 0.3513, 0.195, 0.2281], ["H", 0.7435, 0.3075, 0.222], ["H", 0.0559, 0.3252, 0.2814], ["H", 0.4265, 0.7614, 0.8576], ["H", 0.876, 0.8603, 0.914], ["H", 0.4909, 0.6977, 0.8975], ["H", 0.3408, 0.3753, 0.8346]]}, "structure_after_r2scan": {"lattice_angstrom": [[11.0, 0.0, 0.0], [-5.5, 9.526, 0.0], [0.0, 0.0, 24.823]], "sites_fractional": [["Mo", 0.0692, 0.6084, 0.0539], ["S", 0.7358, 0.2747, 0.9908], ["S", 0.7356, 0.2739, 0.1157], ["Mo", 0.2362, 0.9418, 0.0547], ["S", 0.9033, 0.6094, 0.9907], ["S", 0.903, 0.6093, 0.1166], ["Mo", 0.0688, 0.1076, 0.0538], ["S", 0.7353, 0.7748, 0.9918], ["S", 0.736, 0.775, 0.1172], ["Mo", 0.2355, 0.4419, 0.0536], ["S", 0.9023, 0.1075, 0.9908], ["S", 0.9028, 0.1086, 0.1169], ["Mo", 0.4028, 0.7751, 0.0543], ["S", 0.069, 0.442, 0.9907], ["S", 0.069, 0.4415, 0.1167], ["Mo", 0.4031, 0.2753, 0.054], ["S", 0.0714, 0.9419, 0.9917], ["S", 0.0692, 0.9418, 0.1174], ["Mo", 0.5692, 0.6078, 0.0543], ["S", 0.2359, 0.2747, 0.9909], ["S", 0.2348, 0.2752, 0.1159], ["Mo", 0.7357, 0.942, 0.0543], ["S", 0.4033, 0.6089, 0.9911], ["S", 0.4022, 0.6075, 0.1171], ["Mo", 0.5686, 0.1076, 0.0537], ["S", 0.2364, 0.7756, 0.9914], ["S", 0.2357, 0.7742, 0.1173], ["Mo", 0.7366, 0.4424, 0.0536], ["S", 0.4019, 0.1079, 0.9912], ["S", 0.4032, 0.1089, 0.1171], ["Mo", 0.9034, 0.7756, 0.054], ["S", 0.5693, 0.4418, 0.9909], ["S", 0.5706, 0.4419, 0.1168], ["Mo", 0.903, 0.2747, 0.0536], ["S", 0.569, 0.9413, 0.9911], ["S", 0.5691, 0.9419, 0.1172], ["Sm", 0.4309, 0.3765, 0.4387], ["O", 0.5014, 0.3095, 0.5344], ["Ti", 0.4323, 0.8768, 0.7107], ["Ti", 0.7392, 0.93, 0.6477], ["O", 0.3942, 0.4511, 0.8031], ["N", 0.3554, 0.9487, 0.4424], ["Ti", 0.218, 0.839, 0.4965], ["N", 0.3488, 0.9171, 0.5485], ["O", 0.3835, 0.734, 0.6527], ["N", 0.492, 0.7781, 0.4942], ["Ti", 0.4225, 0.1172, 0.5672], ["N", 0.1159, 0.3326, 0.3167], ["Ti", 0.6769, 0.4461, 0.5584], ["Ti", 0.1594, 0.1885, 0.3415], ["O", 0.1596, 0.8461, 0.3546], ["Ti", 0.3274, 0.0229, 0.3807], ["O", 0.2103, 0.1048, 0.4039], ["O", 0.6131, 0.3519, 0.3035], ["Ti", 0.0896, 0.2996, 0.5246], ["O", 0.8165, 0.4188, 0.5294], ["O", 0.5897, 0.1283, 0.5218], ["N", 0.6272, 0.9857, 0.6825], ["O", 0.5368, 0.901, 0.3998], ["Ti", 0.0176, 0.9902, 0.4341], ["N", 0.3938, 0.3021, 0.2315], ["Ti", 0.7511, 0.6912, 0.4176], ["N", 0.6709, 0.7323, 0.6687], ["N", 0.9186, 0.0807, 0.6656], ["O", 0.7402, 0.3362, 0.7273], ["O", 0.1124, 0.299, 0.7064], ["O", 0.2188, 0.6647, 0.4803], ["Ti", 0.2871, 0.5142, 0.3333], ["Ti", 0.9992, 0.2824, 0.646], ["N", 0.9405, 0.8779, 0.5986], ["Ti", 0.832, 0.014, 0.5161], ["Ti", 0.6386, 0.1641, 0.6871], ["O", 0.5788, 0.6163, 0.4657], ["Ti", 0.7945, 0.504, 0.2805], ["Ti", 0.0746, 0.8286, 0.7183], ["O", 0.0229, 0.1162, 0.4955], ["O", 0.7396, 0.6721, 0.8144], ["O", 0.4816, 0.2145, 0.3985], ["O", 0.5119, 0.151, 0.6322], ["Sm", 0.1622, 0.6891, 0.62], ["O", 0.5376, 0.7535, 0.8604], ["O", 0.4281, 0.0134, 0.3229], ["Ti", 0.3276, 0.0798, 0.679], ["O", 0.8707, 0.4511, 0.3383], ["O", 0.9976, 0.1187, 0.3868], ["O", 0.1123, 0.2472, 0.5983], ["O", 0.9273, 0.8992, 0.8875], ["N", 0.9445, 0.6695, 0.6762], ["N", 0.6496, 0.7344, 0.3689], ["N", 0.7159, 0.4719, 0.631], ["N", 0.9321, 0.8337, 0.3878], ["Ti", 0.9911, 0.8656, 0.3156], ["O", 0.1407, 0.4959, 0.556], ["Ti", 0.513, 0.9606, 0.478], ["O", 0.7502, 0.2849, 0.4324], ["O", 0.0371, 0.4755, 0.6608], ["O", 0.1554, 0.1909, 0.7854], ["O", 0.8413, 0.8581, 0.2831], ["O", 0.042, 0.8079, 0.7901], ["O", 0.6995, 0.9017, 0.5723], ["O", 0.7369, 0.0548, 0.468], ["N", 0.6787, 0.4962, 0.4058], ["N", 0.4588, 0.5926, 0.5722], ["O", 0.8699, 0.9431, 0.7718], ["O", 0.7463, 0.6407, 0.5539], ["N", 0.2613, 0.0876, 0.6062], ["Ti", 0.3133, 0.5729, 0.5169], ["O", 0.9873, 0.3527, 0.4721], ["O", 0.7238, 0.1531, 0.3366], ["Ti", 0.506, 0.7192, 0.4189], ["Ti", 0.5738, 0.984, 0.3314], ["Ti", 0.6657, 0.3371, 0.3792], ["N", 0.0334, 0.69, 0.5396], ["Ti", 0.7765, 0.2416, 0.502], ["Sm", 0.5631, 0.6683, 0.771], ["Ti", 0.2852, 0.3347, 0.742], ["N", 0.8277, 0.8475, 0.4824], ["O", 0.8108, 0.2645, 0.6442], ["Ti", 0.9462, 0.8019, 0.5319], ["Ti", 0.8517, 0.448, 0.6751], ["O", 0.3534, 0.3474, 0.3464], ["Ti", 0.0773, 0.0563, 0.6237], ["O", 0.4421, 0.5709, 0.2866], ["O", 0.4025, 0.5139, 0.7037], ["N", 0.1133, 0.0151, 0.6973], ["O", 0.8336, 0.4401, 0.2202], ["O", 0.5869, 0.8677, 0.2816], ["Ti", 0.6505, 0.745, 0.2945], ["Ti", 0.4905, 0.4227, 0.2883], ["O", 0.1038, 0.9269, 0.4893], ["Ti", 0.0575, 0.6525, 0.3537], ["Ti", 0.0144, 0.0918, 0.7364], ["Ti", 0.4712, 0.631, 0.6462], ["Ti", 0.8025, 0.6769, 0.6355], ["Sm", 0.9232, 0.2788, 0.3803], ["N", 0.2658, 0.395, 0.4964], ["O", 0.1288, 0.0521, 0.2965], ["Ti", 0.6101, 0.7236, 0.5307], ["O", 0.1821, 0.6067, 0.3299], ["O", 0.4461, 0.7894, 0.7663], ["O", 0.472, 0.0691, 0.7281], ["O", 0.876, 0.1894, 0.5531], ["Ti", 0.0256, 0.5449, 0.4924], ["Ti", 0.8986, 0.8275, 0.8194], ["O", 0.3668, 0.2477, 0.7117], ["O", 0.0002, 0.5986, 0.4258], ["O", 0.6734, 0.5837, 0.2681], ["N", 0.2465, 0.8653, 0.6907], ["N", 0.3464, 0.5562, 0.4033], ["O", 0.9571, 0.6852, 0.2932], ["H", 0.3135, 0.2965, 0.2096], ["H", 0.3996, 0.2133, 0.2269], ["H", 0.7787, 0.3447, 0.2073], ["H", 0.0719, 0.3376, 0.2812], ["H", 0.4742, 0.7882, 0.8523], ["H", 0.8477, 0.8647, 0.9116], ["H", 0.5114, 0.7077, 0.895], ["H", 0.3762, 0.4039, 0.8372]]}, "definitions": "The barrier for holes is the channel's valence edge less the insulator's, and that for electrons is the insulator's conduction edge less the channel's. By our own rule, the glass's valence edge passes over one filled level for every 20 anions, which in oxides usually puts it 0.2 to 0.7 eV under the highest, and with nitrogen can put it further. Its conduction edge passes over up to as many empty levels that are spread over fewer than ten atoms.", "run_times": ["r²SCAN and HSE06 on the channel in our DFT code, 2 runs (3 to 12 atoms): 8 to 30 s each on 16 vCPUs (AMD EPYC, Intel Xeon).", "melt, quench and vibrations of the glass with PET-MAD, 6 runs (105 atoms): 2,198 to 2,518 s each on 4 vCPUs (AMD EPYC).", "r²SCAN relaxation of the glass in our DFT code, 6 runs (105 atoms): 183 to 1,029 s each on 16 vCPUs (AMD EPYC, Intel Xeon).", "levels of the glass in our DFT code, once with HSE06 and twice with dielectric-dependent PBE0, 6 runs (105 atoms): 328 to 604 s each on 16 vCPUs (AMD EPYC, Intel Xeon).", "melt and quench of the film with PET-MAD, 16 runs (122 atoms): 1,576 to 4,232 s each on 4 vCPUs (AMD EPYC).", "relaxation of the sheet on the film with PET-MAD and D3, 16 runs (158 atoms): 434 to 843 s each on 4 vCPUs (AMD EPYC).", "r²SCAN+rVV10 relaxation of the stack in our DFT code, 16 runs (158 atoms): 72 to 212 s each on 16 vCPUs (AMD EPYC, Intel Xeon)."]}